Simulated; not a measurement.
{"formula": "RhCu2Zn5", "space_group": "I4/mmm", "property": "electric field gradients and quadrupole couplings", "method": {"name": "r²SCAN", "program": "dft", "known_error": "In our tests on 74 crystals, 83 quadrupole couplings of various elements lay typically 10% from the measured ones, and within 25% four times in five, though small ones can be far off."}, "notes": ["The gradients are for atoms at rest. Vzz is the tensor's principal value of largest size. A coupling is the size of eQVzz/h, for the isotope's tabulated quadrupole moment Q (Stone, IAEA, INDC(NDS)-0833, 2021). A site's number counts its element's sites in the structure's order."], "caution": "Some of these results are doubtful; see the notes after them.", "values": {"sites": {"Rh": {"Vzz_1e21_V_per_m2": 0.26, "asymmetry": 0.0}, "Cu": {"Vzz_1e21_V_per_m2": 1.65, "asymmetry": 0.0, "Vzz_axis": "along c", "isotope": "63Cu", "quadrupole_coupling_size_MHz": 8.76, "highest_NQR_line_MHz": 4.38}, "Zn1": {"Vzz_1e21_V_per_m2": 5.87, "asymmetry": 0.0, "isotope": "67Zn", "quadrupole_coupling_size_MHz": 17.3, "highest_NQR_line_MHz": 5.19}, "Zn2": {"Vzz_1e21_V_per_m2": 2.65, "asymmetry": 0.15, "isotope": "67Zn", "quadrupole_coupling_size_MHz": 7.82, "highest_NQR_line_MHz": 2.33}}}, "structure": {"cell": {"a": 3.793, "c": 14.391}, "sites": [["Rh", "2a", 0, 0, 0], ["Cu", "4e", 0, 0, 0.2467], ["Zn", "2b", 0, 0, 0.5], ["Zn", "8g", 0, 0.5, 0.13]], "relaxed_in": "r²SCAN", "starting_structure": "a calculated one from the Alexandria database"}, "ground_state": {"method": "r²SCAN", "program": "dft", "energy_above_hull_meV_per_atom": 9, "magnetic_order": "none"}, "notes_on_the_results": {"notes": ["By Löwdin's projections, Cu's d orbitals hold 9.82 electrons, and dxy + dx²−y² − (dxz + dyz)/2 − dz² is 0.00, with z along the axis of Vzz. These counts move charge from anions to cations, so they compare only between sites with like neighbours, and to about 0.03 electron. A positive imbalance makes Vzz more positive, but uneven p orbitals, which aren't counted, often outweigh it.", "At Rh, Zn1 and Zn2, a coarser mesh of k-points may change the gradient by up to a quarter, or by 0.04 × 10²¹ V/m² where it is small."]}, "run_times": {"this_property": ["r²SCAN single point with electric field gradients (8 atoms, 3,888 k-points): 19 s on 16 vCPUs (AMD EPYC).", "r²SCAN single point with electric field gradients (8 atoms, 1,728 k-points): 31 s on 4 vCPUs (AMD EPYC).", "r²SCAN single point (8 atoms, 972 k-points): 25 s on 4 vCPUs (AMD EPYC).", "Together these used 8.8 vCPU-minutes."]}}